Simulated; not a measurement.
{"formula": "MgNi4Ag", "space_group": "F-43m", "property": "electric field gradients and quadrupole couplings", "method": {"name": "r²SCAN", "program": "our DFT code", "known_error": "In our tests on 74 crystals, none a known magnet or with a U, 83 quadrupole couplings lay typically 10% from the measured ones, but small ones can be far off, and in four salts with nearly degenerate d orbitals Fe's Mössbauer splittings were mostly 1.6 to 3 times too large."}, "notes": ["The gradients are for atoms at rest. Vzz is the tensor's principal value of largest size. A coupling is the size of eQVzz/h, for the isotope's tabulated quadrupole moment Q (Stone, IAEA, INDC(NDS)-0833, 2021).", "The gradient at Ni is less sure than the known error says. In our repeats of gradients over 0.3 × 10²¹ V/m² that passed our other checks, our DFT code's and VASP's sizes differed by over a quarter at 17 of 48 sites of Ni and 12 of 44 of Ir, against 4% of all others.", "The gradients are those of the magnetic state, whose order, uneven filling of the orbitals or slight distortion can give a site a gradient or an asymmetry that the structure's symmetry forbids. Where it makes a site's atoms differ, the largest is given. An NQR line leaves out the hyperfine field of that order, which would split it."], "caution": "The crystal's structure or ground state is in some doubt; see the notes after the results.", "structure": {"cell": {"a": 6.733}, "sites": [["Mg", "4a", 0, 0, 0], ["Ni", "16e", 0.6251, 0.6251, 0.6251], ["Ag", "4c", 0.25, 0.25, 0.25]], "relaxed_in": "r²SCAN", "starting_structure": "a calculated one from the Alexandria database"}, "values": {"sites": {"Mg": {"Vzz_1e21_V_per_m2": 0.0}, "Ni": {"Vzz_1e21_V_per_m2": 0.65, "asymmetry": 0.0, "Vzz_axis": "along ⟨111⟩", "isotope": "61Ni", "quadrupole_coupling_size_MHz": 2.56, "highest_NQR_line_MHz": 1.28}, "Ag": {"Vzz_1e21_V_per_m2": 0.0}}}, "ground_state": {"method": "r²SCAN", "program": "our DFT code", "energy_above_hull_meV_per_atom": 77, "magnetic_order": "ferromagnetic"}, "repeats": [{"of": "a calculation of field gradients", "report": ["Electric field gradients at Ni, by VASP in r²SCAN, for the crystal at rest. Vzz is the tensor's principal value of largest size, in 10²¹ V/m², and η its asymmetry. C_Q is the size of eQVzz/h, for ⁶¹Ni, which has spin 3/2 and Q = +162 mb. Every atom is held where it was in our DFT code's calculation of the field gradients.", "Ni: Vzz = +0.018 along ⟨111⟩ and η = 0, so ⁶¹Ni has C_Q = 0.070 MHz and its NQR line at 0.035 MHz.", "Among this site's atoms, Vzz lies along 4 different directions.", "Vzz at other sites: Mg 0 by symmetry, Ag 0 by symmetry.", "In our tests in r²SCAN, gradients of under 10²¹ V/m² differed between the two codes by 0.09 × 10²¹ or more at one site in ten.", "The number of sites follows from the structure, which the repeat holds, so it isn't checked."]}], "notes_on_the_results": {"notes": ["Among the atoms of Ni, Vzz lies along 4 different directions.", "By Löwdin's projections, Ni's d orbitals hold 8.93 electrons, and dxy + dx²−y² − (dxz + dyz)/2 − dz² is +0.19, with z along the axis of Vzz. These counts move charge from anions to cations, so they compare only between sites with like neighbours, and to about 0.03 electron. A positive imbalance makes Vzz more positive, but uneven p orbitals, which aren't counted, often outweigh it.", "The remaining notes are on the crystal's structure and ground state.", "DFT often gives a metal weak moments that the real one lacks, so this one's may not be real."]}, "run_times": {"this_property": ["Our DFT code, r²SCAN single point with electric field gradients, 2 runs (6 atoms, spin-polarised): 63 s (14×14×14 k-mesh) and 90 s (17×17×17 k-mesh) on 4 vCPUs (AMD EPYC).", "Our DFT code, r²SCAN single point (6 atoms, 11×11×11 k-mesh, spin-polarised): 40 s on 4 vCPUs (AMD EPYC).", "Together these used 13 vCPU-minutes."]}}